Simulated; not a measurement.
{"formula": "Hf4PdZn3", "space_group": "P4/mmm", "property": "Bader charges", "method": {"name": "r²SCAN, with Bader's analysis of the density", "program": "our DFT code", "known_error": "In our tests on over 100 crystals, our DFT code's and VASP's mean charges of an element differed by 0.01 e in the median, and by about 0.3 e at most, in perchlorates, where our DFT code's match a calculation with all the electrons."}, "notes": ["Sites are numbered by element in the order of the structure's list, and are given only where an element's atoms differ by 0.05 e or more.", "A Bader charge is not an oxidation state: in a salt it's usually smaller, and in an alloy it also counts how the atoms share the space.", "Our own script averages the atoms' charges, and gives any maximum of the density on a bond between two like atoms of a non-metal or metalloid to those atoms.", "Electrons between the atoms, as in an electride, count as an atom's unless the density has a maximum there.", "The values leave out spin–orbit coupling."], "caution": "The crystal's structure or ground state is in some doubt; see the notes after the results.", "values": {"mean_charges_e": {"Hf": 1.2, "Pd": -1.58, "Zn": -1.07}, "charges_of_unlike_sites_e": {"Hf1": 1.33, "Hf2": 1.07}, "mean_basin_volumes_Å3": {"Hf": 16.1, "Pd": 21.9, "Zn": 18.7}}, "structure": {"cell": {"a": 3.299, "c": 13.059}, "sites": [["Hf", "2g", 0, 0, 0.1261], ["Hf", "2g", 0, 0, 0.3758], ["Pd", "1c", 0.5, 0.5, 0], ["Zn", "1d", 0.5, 0.5, 0.5], ["Zn", "2h", 0.5, 0.5, 0.252]], "relaxed_in": "r²SCAN", "starting_structure": "a calculated one from the Alexandria database"}, "ground_state": {"method": "r²SCAN", "program": "our DFT code", "energy_above_hull_meV_per_atom": 50, "magnetic_order": "ferromagnetic", "kind_of_order_is_decided_in_this_method": false}, "notes_on_the_results": {"notes": ["The remaining notes are on the crystal's structure and ground state.", "The magnetic order is undecided, since the lowest states are too close to rank with confidence. DFT often gives a metal weak moments that the real one lacks, so this one's may not be real."]}, "run_times": {"this_property": ["Our DFT code, r²SCAN single point with Bader charges (8 atoms, 676 k-points, spin-polarised): 1.8 min on 4 vCPUs (AMD EPYC)."]}}